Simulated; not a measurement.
{"formula": "MoNi2Rh", "space_group": "Pmm2", "property": "Bader charges", "method": {"name": "r²SCAN, with Bader's analysis of the density", "program": "our DFT code", "known_error": "In our tests on over 100 crystals, our DFT code's and VASP's mean charges of an element differed by 0.01 e in the median, and by about 0.3 e at most, in perchlorates, where our DFT code's match a calculation with all the electrons."}, "notes": ["A Bader charge is not an oxidation state: in a salt it's usually smaller, and in an alloy it also counts how the atoms share the space.", "Our own script averages the atoms' charges, and gives any maximum of the density on a bond between two like atoms of a non-metal or metalloid to those atoms.", "Electrons between the atoms, as in an electride, count as an atom's unless the density has a maximum there."], "caution": "The crystal's structure or ground state is in some doubt; see the notes after the results.", "values": {"mean_charges_e": {"Mo": 0.89, "Ni": -0.18, "Rh": -0.53}, "mean_basin_volumes_Å3": {"Mo": 12.8, "Ni": 11.3, "Rh": 14.7}}, "structure": {"cell": {"a": 4.197, "b": 5.249, "c": 4.542}, "sites": [["Mo", "1a", 0, 0, 0], ["Mo", "1d", 0.5, 0.5, 0.3117], ["Ni", "1b", 0, 0.5, 0.9973], ["Ni", "1c", 0.5, 0, 0.3227], ["Ni", "2g", 0, 0.2472, 0.4806], ["Rh", "2h", 0.5, 0.2511, 0.8162]], "relaxed_in": "r²SCAN", "starting_structure": "a calculated one, made by putting other elements into a structure from the Materials Project or the Crystallography Open Database and relaxing it with the learned potential PET-OMat"}, "ground_state": {"method": "r²SCAN", "program": "our DFT code", "energy_above_hull_meV_per_atom": 32, "magnetic_order": "none"}, "notes_on_the_results": {"notes": ["The remaining notes are on the crystal's structure and ground state.", "The crystal lies 32 meV per atom above another structure of this formula, one built by analogy with a form of MoNi₂Ir, in space group Pnma."]}, "run_times": {"this_property": ["Our DFT code, r²SCAN single point with Bader charges (8 atoms, 864 k-points): 79 s on 4 vCPUs (AMD EPYC)."]}}